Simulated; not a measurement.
{"material": "amorphous B₃₈Si₃₇Ca₂₅ oxide", "family": "silicate glasses and oxynitrides", "design": {"base": "Si", "second": "Ca", "second_percent": 25, "third": "B", "third_percent": 38, "fourth": null, "fourth_percent": 0, "nitrogen": 0}, "nominal_atomic_percent": {"B": 14.84, "Ca": 9.77, "O": 60.94, "Si": 14.45}, "method": "One cell of this glass, which learned potentials quenched from the melt and DFT then relaxed. One cell's values scatter about the glass's. Springs kept the hot anions from pairing. So fast a quench leaves more disorder than a real glass has, and the composition may really crystallise or unmix. VASP then calculated the cells in r²SCAN+rVV10 at one k-point, without spin. A cell counts as relaxed if no force is over 0.15 eV/Å. A learned potential proposes how the ions follow a strain or a field, and directions in which it slides are pinned. That can leave one cell's modulus a fifth too high. The moduli are Voigt's averages, an upper bound. Neighbours are counted within 1.32 times the cation's usual distance to its three nearest anions, and their means are over the cations. The mean bond length averages each kind of bond's median. The formation energy is from the elements' crystals and molecules, whose runs had their own cutoff and k-meshes, with no correction. The electrons' responses are plain r²SCAN's. The spectrum is of independent electrons on a finer mesh, with the empty bands raised by HSE06's shift. Tauc's line is fitted where α is 30,000 to 200,000 per cm, and no gap is given where it ends well below the cells' lowest transitions. The index is at 633 nm, from ε∞ in a finite field, with that spectrum's dispersion.", "check_against_measurements": {"summary": "Against measurements on dense films and bulk glasses of oxides and oxynitrides, this method's mean error, and its root-mean-square error in a change, were: density 1% low and 5% (45 cases); Young's modulus 18% low and 21% (29 cases); index 1% high and 3% (34 cases); dielectric constant κ 3% low and 37% (76 cases); Tauc gap 13% low and 23% (31 cases, and 1 with no value). Over amorphous materials of all sorts, they were 1% high and 2% for 50 bond lengths, and 1% high and 13% for 53 coordination numbers. No formation energy or thermal conductivity was compared.", "properties": {"density": {"bar": "met", "least_change_taken_as_resolved": "12%"}, "Young's modulus": {"bar": "missed, with an error in a change of 21% (23% among films), against a bar of 11% and 64% for predicting no change", "least_change_taken_as_resolved": "26%"}, "refractive index": {"bar": "missed, with an error in a change of 4.1% among films, against a bar of 3.5% and 19% for predicting no change", "least_change_taken_as_resolved": "7%"}, "dielectric constant κ": {"bar": "missed, with an error in a change of 37% (45% among films), against a bar of 15% and 90% for predicting no change", "least_change_taken_as_resolved": "57%"}, "Tauc gap": {"bar": "missed, with an error in a change of 23%, against a bar of 9% and 39% for predicting no change", "least_change_taken_as_resolved": "26%"}, "mean bond length": {"bar": "missed, with an error in a change of 2.7% among films, against a bar of 2% and 22% for predicting no change", "least_change_taken_as_resolved": "4%"}, "mean coordination number": {"bar": "missed, with an error in a change of 13% (15% among films), against a bar of 10% and 69% for predicting no change", "least_change_taken_as_resolved": "17%"}}}, "atoms_in_the_cell": {"B": 14, "Ca": 10, "O": 59, "Si": 14}, "density_g_per_cm3": 2.304, "youngs_modulus_gpa": 47.083, "mean_coordination": 4.132, "mean_bond_length_angstrom": 1.85, "formation_energy_ev_per_atom": -2.932, "static_dielectric_constant": 5.769, "refractive_index": 1.531, "tauc_gap_ev": 6.965, "bulk_modulus_gpa": 31.741, "shear_modulus_gpa": 18.791, "electronic_dielectric_constant": 2.312, "hse06_gap_between_levels_at_gamma_ev": 5.784, "failures": [], "structure_from_the_learned_potential": {"cubic_cell_side_angstrom": 11.095, "positions_angstrom": {"B": [[6.127, 2.443, 7.58], [9.119, 10.685, 8.76], [1.969, 3.708, 2.616], [9.249, 7.008, 2.582], [9.335, 1.719, 7.527], [2.426, 2.518, 4.625], [9.431, 7.043, 6.616], [3.443, 6.91, 6.607], [5.076, 1.259, 9.257], [10.436, 3.844, 6.906], [6.417, 3.416, 2.267], [9.269, 2.007, 2.259], [2.009, 0.061, 6.64], [3.807, 5.671, 8.822]], "Ca": [[10.132, 2.609, 10.18], [0.738, 8.593, 4.686], [1.837, 0.557, 2.393], [4.083, 9.006, 5.047], [1.162, 4.851, 9.355], [3.663, 3.281, 0.429], [0.865, 5.415, 5.346], [6.412, 5.833, 7.057], [10.675, 0.931, 5.006], [7.919, 3.099, 5.111]], "O": [[3.114, 5.954, 7.644], [10.494, 7.246, 5.96], [5.972, 6.439, 2.801], [9.278, 1.994, 1.01], [4.72, 7.334, 6.436], [9.573, 0.876, 8.647], [8.898, 1.297, 6.366], [2.503, 4.849, 1.984], [7.453, 4.268, 2.702], [5.676, 3.566, 1.205], [1.328, 2.457, 9.81], [5.01, 6.396, 9.022], [2.63, 7.407, 1.614], [9.981, 9.748, 9.218], [7.044, 8.582, 1.613], [10.115, 4.813, 10.347], [1.525, 2.725, 1.866], [6.083, 2.126, 8.943], [3.806, 1.779, 9.402], [6.684, 3.517, 7.094], [2.163, 10.938, 9.775], [3.911, 1.427, 2.134], [2.445, 7.342, 5.785], [6.266, 2.331, 3.199], [5.156, 7.241, 0.394], [5.319, 11.025, 9.47], [7.813, 10.418, 8.447], [10.607, 9.788, 0.682], [9.313, 6.162, 1.517], [8.449, 6.656, 3.61], [0.7, 6.111, 0.623], [0.853, 6.478, 3.35], [8.622, 10.497, 2.245], [9.294, 1.989, 3.515], [6.079, 11.035, 2.075], [0.333, 4.62, 7.392], [10.122, 3.801, 5.598], [1.138, 8.626, 10.137], [3.354, 4.838, 9.743], [6.271, 8.609, 9.515], [2.121, 3.75, 4.027], [8.391, 6.86, 7.278], [2.471, 9.477, 3.444], [4.989, 0.389, 4.39], [9.927, 8.205, 2.672], [3.389, 10.966, 6.266], [11.014, 10.491, 3.251], [2.818, 9.831, 0.87], [9.776, 2.994, 7.857], [1.665, 1.451, 4.46], [7.43, 10.505, 10.978], [9.928, 7.487, 10.479], [6.838, 5.196, 5.024], [1.847, 1.122, 7.551], [3.66, 8.592, 9.764], [3.59, 2.484, 5.377], [5.523, 1.428, 6.783], [1.029, 10.413, 6.169], [4.662, 8.642, 2.587]], "Si": [[5.254, 1.079, 2.885], [5.013, 7.714, 9.956], [5.735, 7.664, 1.83], [1.602, 6.219, 1.984], [3.096, 8.83, 2.144], [2.223, 1.336, 9.12], [6.696, 10.158, 9.576], [2.477, 9.496, 10.387], [10.217, 6.083, 0.18], [7.266, 10.186, 1.458], [10.058, 9.756, 2.222], [4.362, 1.103, 5.731], [10.66, 8.909, 10.407], [7.172, 5.629, 3.557]]}}, "structure_relaxed_by_dft": {"cubic_cell_side_angstrom": 11.084, "positions_angstrom": {"B": [[6.371, 2.595, 7.486], [9.041, 10.645, 8.669], [1.572, 3.418, 2.782], [9.319, 7.032, 2.679], [9.541, 1.607, 7.355], [2.55, 2.468, 4.761], [9.369, 7.149, 6.58], [3.39, 6.816, 6.585], [5.014, 1.28, 9.17], [10.471, 3.826, 6.833], [6.395, 3.528, 2.168], [8.945, 2.076, 2.047], [2.47, 11.083, 6.815], [3.769, 5.659, 8.842]], "Ca": [[10.012, 2.575, 10.104], [0.671, 8.74, 4.844], [1.944, 0.355, 2.505], [3.857, 9.111, 5.303], [1.118, 4.812, 9.32], [3.709, 3.353, 0.393], [0.863, 5.464, 5.341], [6.4, 5.898, 7.031], [10.782, 1.589, 4.502], [7.853, 3.061, 5.105]], "O": [[3.096, 5.851, 7.637], [10.466, 7.295, 5.969], [6.025, 6.511, 2.821], [8.863, 2.01, 0.8], [4.64, 7.329, 6.457], [9.603, 0.799, 8.517], [9.225, 1.201, 6.148], [2.048, 4.416, 1.893], [7.441, 4.351, 2.617], [5.705, 3.669, 1.067], [1.267, 2.431, 9.844], [4.975, 6.382, 9.024], [2.786, 6.975, 1.954], [9.803, 9.671, 9.201], [7.04, 8.668, 1.633], [10.138, 4.754, 10.439], [0.856, 2.381, 2.404], [5.974, 2.119, 8.717], [3.773, 1.822, 9.446], [7.073, 3.686, 7.303], [2.21, 10.963, 10.064], [3.828, 1.534, 2.017], [2.381, 7.178, 5.747], [6.158, 2.468, 3.108], [5.182, 7.283, 0.4], [5.28, 11.051, 9.437], [7.717, 10.477, 8.349], [10.561, 9.689, 0.682], [9.363, 6.257, 1.554], [8.508, 6.614, 3.687], [0.74, 6.238, 0.572], [0.619, 6.243, 3.288], [8.623, 10.566, 2.195], [9.003, 2.115, 3.303], [6.056, 0.074, 1.955], [0.229, 4.736, 7.359], [10.216, 3.726, 5.5], [1.047, 8.649, 9.965], [3.287, 4.889, 9.811], [6.216, 8.62, 9.442], [2.019, 3.616, 4.132], [8.291, 7.037, 7.198], [2.39, 9.261, 3.503], [4.922, 0.518, 4.271], [9.92, 8.276, 2.821], [3.901, 0.176, 6.604], [11.012, 10.578, 3.243], [2.609, 9.447, 0.962], [9.936, 2.885, 7.75], [1.977, 1.268, 4.671], [7.413, 10.502, 10.9], [9.873, 7.421, 10.399], [6.801, 5.139, 5.004], [1.903, 0.933, 7.683], [3.61, 8.564, 9.766], [3.74, 2.648, 5.457], [6.035, 1.787, 6.343], [1.909, 10.005, 6.306], [4.638, 8.666, 2.571]], "Si": [[5.197, 1.188, 2.764], [4.988, 7.713, 9.945], [5.753, 7.725, 1.843], [1.495, 5.984, 2.004], [3.046, 8.532, 2.255], [2.207, 1.291, 9.24], [6.646, 10.168, 9.516], [2.395, 9.406, 10.422], [10.218, 6.093, 0.198], [7.259, 10.263, 1.41], [10.048, 9.791, 2.243], [4.641, 1.304, 5.682], [10.569, 8.866, 10.355], [7.189, 5.651, 3.565]]}}, "run_times": ["melt and quench on the learned potential PET-MAD-S 1.6 (with VASP's single points, to correct its pressure), 6 runs (97 to 103 atoms): 6,188 to 9,805 s each on 4 vCPUs (AMD EPYC).", "r²SCAN+rVV10 relaxation in VASP, 6 runs (97 to 103 atoms): 448 to 2,725 s each on 16 vCPUs (AMD EPYC, Intel Xeon).", "r²SCAN response to a field in VASP, 4 runs (97 to 103 atoms): 1,058 to 2,445 s each on 16 vCPUs (AMD EPYC, Intel Xeon).", "r²SCAN response to a field in VASP (again, by damped steps, as the Born charges had missed their sum rule), 2 runs (97 to 103 atoms): 1,399 to 3,211 s each on 16 vCPUs (AMD EPYC, Intel Xeon).", "r²SCAN+rVV10 force constants in VASP, 4 runs (97 to 103 atoms): 589 to 1,004 s each on 16 vCPUs (AMD EPYC, Intel Xeon).", "r²SCAN+rVV10 elastic constants in VASP, 6 runs (97 to 103 atoms): 823 to 3,252 s each on 16 vCPUs (AMD EPYC, Intel Xeon).", "HSE06 levels in VASP, 4 runs (97 to 103 atoms): 188 to 226 s each on 16 vCPUs (AMD EPYC).", "r²SCAN optical spectrum in VASP, 4 runs (97 to 103 atoms): 403 to 897 s each on 16 vCPUs (AMD EPYC, Intel Xeon)."]}